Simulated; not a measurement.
{"formula": "Si2PoSe3", "space_group": "Cm", "property": "spin–orbit splittings at the band edges", "method": {"name": "r²SCAN with spin–orbit coupling", "program": "dft", "known_error": "In our tests on 11 semiconductors with no atom heavier than tellurium, r²SCAN's split-off energies were typically 5% under the measured ones (in Carrier and Wei, arXiv:cond-mat/0403409), while its gaps are usually too narrow, and its spin splittings have had only one test against measurement (Sakano et al., arXiv:1205.3005)."}, "notes": ["The bands, and so the gap, were made self-consistent with spin–orbit coupling, with no atom moved.", "Coordinates of k are in the reciprocal axes of the conventional cell.", "The remaining notes are on the crystal's structure and ground state.", "Nearly all the compounds of Po from which the hull is built are copies of like elements' compounds, so a missing competing phase is likelier than usual."], "caution": "The crystal's structure or ground state is in some doubt; see the notes after the results.", "structure": {"cell": {"a": 11.352, "b": 6.025, "c": 6.343, "beta": 121.93}, "sites": [["Si", "4b", 0, 0.245, 0], ["Po", "2a", 0.3607, 0, 0.6148], ["Se", "2a", 0.1317, 0, 0.9329], ["Se", "2a", 0.6176, 0, 0.3141], ["Se", "2a", 0.8808, 0, 0.0965]], "relaxed_in": "r²SCAN+rVV10", "starting_structure": "a guess, made by putting other elements into another crystal's structure, with its cell estimated from like compounds, by learned potentials and a fit to DFT's volumes"}, "values": {"r²SCAN_gap_without_the_coupling_eV": 1.26, "r²SCAN_gap_with_the_coupling_eV": 1.25, "valence_top_at": "near k = (0.76, 0, −0.56)", "conduction_bottom_at": "near k = (1, 0.01, 0)", "valence_spin_splitting_meV": 87, "conduction_spin_splitting_meV": 3, "conduction_spin_splitting_coefficient_α_eV_Å": 0.12}, "ground_state": {"method": "r²SCAN+rVV10", "program": "dft", "energy_above_hull_meV_per_atom": 77, "magnetic_order": "none"}, "notes_on_the_results": {"notes": ["Without the coupling, neither edge is a threefold level that lies clear of the other bands, so no split-off energy is given.", "Spins at the valence edge: the band's two branches lie 87 meV apart, with their spins along [0 1 0]. The edge is a valley away from the k-points at which time reversal makes them meet, so it has no linear coefficient. Of such points the band comes nearest to the edge at the zone-boundary point k = (1, 0, −0.5), 35 meV lower, near which its branches part by 2αk, with α of 0.39 eV Å roughly along [1 0 2], 0.23 along [0 1 0], and next to nothing at right angles to both.", "Spins at the conduction edge: the band's two branches lie 2.5 meV apart. The edge lies 0.011 Å⁻¹ from the zone-boundary point k = (1, 0, 0), where time reversal makes them meet, and under 1 meV lower than the band there. Near that point they part by 2αk, with a linear coefficient α of 0.12 eV Å along [0 1 0] and next to nothing across it. The spins keep mostly to one axis, roughly along [1 0 3]. Their component along it makes up 98% of their squared length, with each direction of k weighted by its splitting squared. Rashba's pattern makes up 60% of the spins' squared length, with the same weights.", "The remaining notes are on the crystal's structure and ground state.", "Spin–orbit coupling narrows the gap in r²SCAN+rVV10 little, if at all. In our tests on such compounds of Pb, Bi or Po, that gap was typically 20 to 30% narrower than HSE06's, which may itself be too wide."]}, "run_times": {"this_property": ["r²SCAN single point, 2 runs (6 atoms): 14 s (48 k-points) and 29 s (192 k-points) on 4 vCPUs (Intel Xeon).", "r²SCAN single point with band energies, 2 runs (6 atoms, 48 k-points): 16 s (bands at 15 k-points) and 45 s (bands at 116 k-points) on 4 vCPUs (Intel Xeon).", "r²SCAN+SOC single point with band energies (6 atoms, 48 k-points, with a search for the band edges over many further k-points): 3.0 min on 16 vCPUs (Intel Xeon).", "Together these used 54 vCPU-minutes."]}}